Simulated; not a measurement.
{"formula": "CoMnO4", "space_group": "Pmc2_1", "property": "band gap", "method": {"name": "HSE06, without phonons or spin–orbit coupling", "program": "dft", "known_error": "In our tests on 44 magnetic insulators of 3d metals, HSE06 missed the measured gap, mostly an edge of absorption, by 0.7 eV on average, and was usually too wide."}, "notes": ["The least direct gap is taken within one spin.", "HSE06's band edges were sought on its k-mesh, at points where the ground state's bands lie at or near their edges, and where its own levels pointed to a narrower gap. So a place that symmetry doesn't fix is usually taken from those bands, and is only rough.", "Coordinates of k are in the reciprocal axes of the conventional cell.", "The remaining notes are on the crystal's structure and ground state.", "r²SCAN+U+rVV10 can choose the wrong magnetic order, or give one to a crystal that really has none."], "caution": "The crystal's structure or ground state is in some doubt; see the notes after the results.", "structure": {"cell": {"a": 2.845, "b": 4.896, "c": 8.76}, "sites": [["Co", "2a", 0, 0.1686, 0], ["Mn", "2b", 0.5, 0.3313, 0.5002], ["O", "2a", 0, 0.162, 0.3923], ["O", "2a", 0, 0.4992, 0.1081], ["O", "2b", 0.5, 0.0054, 0.107], ["O", "2b", 0.5, 0.3321, 0.8929]], "relaxed_in": "r²SCAN+U+rVV10 (U = 2.3 eV on Co and 1.7 eV on Mn)", "starting_structure": "a calculated one from the Materials Project"}, "values": {"band_gap_eV": 2.47, "gap_type": "between opposite spins", "valence_top_at": "near k = (0.06, 0.36, 0)", "conduction_bottom_at": "zone-boundary point k = (0.5, 0.5, 0)", "least_direct_gap_eV": 2.6, "least_direct_gap_at": "near k = (0, 0.43, 0)", "sizes_of_the_largest_moments_within_atomic_spheres_μB": {"Mn": 2.68, "Co": 1.11}}, "ground_state": {"method": "r²SCAN+U+rVV10", "program": "dft", "energy_above_hull_meV_per_atom": 145, "band_gap_eV": 1.48, "magnetic_order": "ferromagnetic"}, "notes_on_the_results": {"notes": ["The valence top is in the majority spin, and the conduction bottom in the other.", "The remaining notes are on the crystal's structure and ground state.", "The crystal's relaxation moved far from the starting structure.", "The crystal's relaxation began in space group P2_1 with 12 atoms in the primitive cell, and ended within 0.03 Å of the higher symmetry of space group Pmc2_1.", "Another structure of this formula, one from the Materials Project in space group Cmmm, lies 53 meV per atom below the crystal."]}, "run_times": {"this_property": ["HSE06 single point with band energies (12 atoms, 64 k-points, bands at 4 k-points, spin-polarised): 65 s on 16 vCPUs (AMD EPYC)."]}}